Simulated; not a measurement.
{"material": "amorphous Mo₇₇Si₂₃", "nominal_atomic_percent": {"Mo": 77.0, "Si": 23.0}, "how_its_cells_were_made": "The learned potential PET-MAD-S 1.6 cooled 6 melts of about 100 atoms (starting temperature 2300 to 2700 K) at 25 to 30 K/ps, with its pressure corrected to DFT's, to 45% of their starting temperature, and then to 300 K in a few ps. VASP, in r²SCAN at one k-point, without spin, then relaxed each glass's atoms and volume at 0 K. So fast a quench leaves more disorder than a real glass has, and the composition may really crystallise or unmix.", "cell": "Number 2 of 6. One cell's values scatter about the glass's.", "atoms_in_the_cell": {"Mo": 77, "Si": 23}, "structure": {"method": "A learned potential's quench, relaxed in r²SCAN by VASP.", "cubic_cell_side_angstrom": 11.502, "positions_angstrom": {"Mo": [[7.99, 0.46, 5.61], [5.8, 10.63, 5.04], [9.15, 6.98, 8.54], [4.42, 2.42, 2.34], [1.8, 7.04, 2.71], [4.77, 5.15, 9.63], [11.49, 8.52, 4.27], [3.73, 0.87, 4.41], [0.35, 7.36, 7.34], [1.44, 9.69, 2.2], [2.39, 0.57, 1.87], [0.76, 9.96, 6.5], [5.45, 3.77, 0.41], [0.1, 2.97, 5.84], [5.85, 8.54, 3.48], [8.03, 5.23, 6.81], [9.83, 9.65, 2.07], [0.69, 2.64, 1.51], [1.23, 10.93, 8.91], [2.56, 8.39, 8.38], [3.13, 9.62, 4.1], [0.2, 7.96, 10.04], [7.28, 8.15, 6.31], [4.55, 3.65, 5.07], [11.21, 3.25, 10.73], [4.74, 7.97, 10.72], [1.84, 2.73, 3.8], [6.14, 11.18, 7.81], [9.68, 9.31, 6.61], [10.23, 9.78, 9.1], [6.05, 7.0, 8.29], [4.72, 8.49, 6.24], [3.43, 6.02, 6.97], [0.79, 5.81, 4.97], [1.17, 0.19, 4.59], [3.36, 10.66, 6.67], [9.84, 3.69, 8.59], [10.26, 10.88, 4.44], [6.64, 1.07, 0.83], [2.32, 6.03, 9.48], [8.35, 9.05, 4.17], [7.41, 4.69, 9.49], [3.51, 0.66, 9.05], [7.77, 11.28, 2.74], [5.51, 6.64, 1.44], [10.65, 0.72, 6.94], [7.39, 6.11, 4.0], [7.46, 9.19, 9.36], [9.66, 7.01, 5.4], [7.08, 3.36, 5.15], [0.9, 2.02, 8.68], [9.61, 4.54, 4.23], [6.66, 9.3, 0.83], [1.15, 4.41, 7.78], [9.24, 8.22, 11.32], [10.07, 0.93, 9.8], [0.85, 5.43, 0.39], [8.29, 2.94, 11.04], [5.54, 10.81, 10.65], [10.15, 6.51, 2.59], [4.05, 6.6, 4.11], [9.99, 1.94, 3.83], [0.02, 10.35, 11.5], [5.59, 2.29, 9.64], [5.28, 1.59, 6.54], [3.07, 4.64, 2.41], [7.66, 2.93, 2.45], [4.91, 11.03, 2.24], [7.72, 5.21, 1.19], [2.94, 10.38, 11.16], [9.66, 1.27, 0.93], [7.7, 2.27, 8.01], [3.51, 3.36, 8.14], [9.59, 5.64, 11.01], [2.31, 1.61, 6.57], [2.23, 7.99, 0.07], [2.74, 3.25, 10.95]], "Si": [[4.15, 1.21, 0.08], [2.25, 7.89, 5.66], [11.31, 5.64, 9.35], [9.21, 2.76, 6.15], [3.95, 8.72, 1.76], [7.09, 6.93, 10.72], [5.83, 4.06, 7.48], [6.16, 1.34, 3.88], [8.57, 11.21, 7.94], [9.94, 3.89, 1.53], [1.33, 1.03, 10.97], [10.54, 5.18, 6.72], [11.4, 0.27, 2.32], [3.48, 5.67, 0.21], [5.74, 6.03, 5.89], [2.39, 4.13, 5.75], [8.76, 10.66, 11.41], [7.93, 7.63, 2.07], [7.52, 0.67, 9.92], [11.45, 7.9, 1.06], [0.46, 4.71, 2.82], [5.65, 4.63, 2.93], [4.74, 9.42, 8.71]]}}, "density": {"method": "The volume that VASP's r²SCAN gave after the learned potential's quench.", "known_error": "Against 31 measured amorphous metals it was 3% high on average, and its root-mean-square error in a change was 9%.", "g_per_cm3": 8.77}, "resistivity": {"method": "Calculated by the Kubo–Greenwood formula, in r²SCAN without spin, by our plane-wave PAW DFT code, at 500 eV on a shifted 3×3×3 mesh. The formula's delta function is broadened to a half-width of 0.1 eV at 1/e of its height. The conductivity is averaged over the axes. The structure is VASP's relaxed one, with no thermal motion, so the temperature enters only by the Fermi function. Spin–orbit coupling, localisation beyond the cell, and a real sample's impurities, voids and surfaces are left out.", "known_error": "It narrowly missed our bar on 93 measured amorphous metals with under 40% of Mn, Fe and Co. It was about 10% low on average, and the root-mean-square error of the logarithm was 26% (32% among films), against 53% for one constant. By a split made afterwards, the 71 that are based on transition metals give 21% against 28%, with 83% of clearly different pairs in the right order, where our bar is 85%. All ten that measure over 300 µΩ cm came out at 0.4 to 0.7 of that. Only one of the 93 held nitrogen, and none was a boride or phosphide of an early transition metal.", "cautions": ["Some of these results are doubtful; see the notes after them."], "at_300_k_microohm_cm": 150.0, "at_other_broadenings_microohm_cm": {"0.05 eV": 165.0, "0.2 eV": 143.0, "0.4 eV": 132.0}, "notes_on_the_results": {"cautions": ["In this cell, the program found no broadening at which the conductivity is level at 300 K.", "Among the checked alloys that were calculated at 100 to 200 µΩ cm, one constant did as well as this method (22%), so a small difference from another such alloy may not be real."]}}, "density_of_states": {"method": "Our sums over the same levels, in r²SCAN without spin, by our plane-wave PAW DFT code, each broadened by exp(−x²/s²) with s = 0.15 eV, and counting both spins.", "known_error": "It wasn't checked against measurements. A measured Sommerfeld coefficient is larger than the bare one, by the electrons' coupling to vibrations and spins.", "at_the_fermi_level_per_ev_and_atom": 0.64}, "run_times": ["r²SCAN ground state and Kubo–Greenwood sums in our DFT code (100 atoms): 185 s on 16 vCPUs (AMD EPYC)."]}